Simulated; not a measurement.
{"film": "organosilicate glass (SiCOH) with one methyl group to each Si", "guest": "Sn", "charge": "0", "method": "Plane-wave PAW DFT in our DFT code, at Γ, in fixed periodic cells with one added atom of the guest. Many starts were proposed by a learned potential, and r²SCAN found every structure here, with a cutoff of 330 eV, coarse grids and a held total spin. Energies are single points at those structures, with a free spin and the program's search for lower electronic states, in r²SCAN, r²SCAN+rVV10 and PBEsol at 570 eV, and in HSE06 and DD-PBE0 at 510 eV. (The cutoffs are smooth, and the program's warnings quote their upper ends, 10% higher.) Another method may prefer another site, spin or path than r²SCAN's. DD-PBE0 is PBE0 with 1/ε∞ of exact exchange, here 0.47. A full shell with a wide gap was tested for a magnetic state only in r²SCAN. There is no spin–orbit coupling, and no thermal or zero-point term. A cell's highest filled and lowest empty Kohn–Sham levels are given where they lie at the guest, shifted for its images, which can put them outside the gap.", "cells": "The film is modelled by 5 periodic cells, with no surface, which were chosen from 12 for a low energy and a wide gap. Each was built from chosen groups, with no dangling bond, by Wooten, Winer and Weaire's bond switching on our own rough springs, at a chosen 1.3 g/cm³, so its chemistry is assumed, and a deposited film has more defects. The learned potential PET-MAD-S 1.6 then relaxed each, with or without a brief anneal, and kept whichever of 70 or more local disturbances lowered it, and r²SCAN+rVV10 relaxed it to zero stress. This record uses 3 of them.", "check_against_measurements": "This film and charge haven't been checked. In the method's main check, which it missed, singly charged ions' barriers in SiO₂ and As₂Se₃ were about a quarter too low. Six looser comparisons were from 56% too low to 31% too high, and four disputed or doubtful measurements were missed by factors of 2 to 9.", "known_errors": "Cells' barriers scatter by a median 21% of their mean. A missed chain leaves a barrier too high, and a missed site too low. Searched twice as hard from another seed, 11 barriers under 2.8 eV moved by a mean of 7% (37% at worst). Higher ones are usually too high: 11 moved by a mean of 12% (39% at worst), mostly downwards. The RPA, at r²SCAN's structures, differed from 113 full shells' barriers by a mean of 4%, and VASP's r²SCAN from 14 barriers by 1%. In cells four times as large, 9 barriers at charge +1 moved by a mean of 1.4%, and 3 other saddles weren't found again. Real films have rarer and deeper traps, and other defects, than a few small cells do.", "film_alone": {"atoms_in_a_cell": {"Si": 22, "C": 22, "O": 33, "H": 66}, "density_g_per_cm3": 1.5, "r²SCAN_permittivity_at_Γ_as_a_median_of_three_cells": {"static": 3.07, "optical": 2.14}, "gap_at_Γ_eV": {"r²SCAN": 6.06, "r²SCAN+rVV10": 5.91, "PBEsol": 5.47, "HSE06": 6.88, "DD-PBE0": 9.55}}, "definitions": "A cell's barrier is the highest top on the lowest chain of hops found that takes the guest from its lowest site to a site at least 10 Å away, and counts from the lowest site. The search, in r²SCAN, pulled the guest from the low sites in many directions, ran elastic bands between some of them, converged the saddles that mattered, and relaxed to both sides of each. The other methods were run only at the first site and r²SCAN's one or two highest tops, so they can miss their own highest. It's that atom's own barrier, with no field and no other defect. The charge is the whole cell's, and the barrier has no correction for its images. The film's strain energy is that of its atoms as they stand, with the guest taken away, over the untouched film. Its lasting change compares the last site with the first, each emptied and relaxed. Two of the film's atoms count as bonded up to 0.33 Å over their covalent radii's sum, unless both are Si, Ge, B or P and they share two or more N, O or C neighbours. A bond is listed as broken or made only if their distance also changes by over 0.5 Å, and a metal's contacts with metals, Si or Ge aren't listed.", "this_charge's_mean_energy_over_the_stablest_at_mid-gap_eV": {"r²SCAN": 0.0, "HSE06": 0.0}, "mean_barrier_eV": {"r²SCAN": 2.23, "r²SCAN+rVV10": 2.19, "PBEsol": 1.97, "HSE06": 2.3, "DD-PBE0": 2.46}, "methods_spread_percent_of_r²SCAN's": 22, "methods_agree_on_the_cells'_order": false, "rates": {"about": "log₁₀ of the rate a second of such a move, from each method's mean barrier, with an assumed prefactor of 10¹³ a second, no field, and the film and the charge unchanged. An error of 0.2 eV is 1.5 powers of ten at 400 °C.", "100 °C": {"r²SCAN": -17.1, "r²SCAN+rVV10": -16.6, "PBEsol": -13.6, "HSE06": -18.1, "DD-PBE0": -20.2, "r²SCAN's_slowest_and_fastest_cells": [-18.3, -14.9]}, "400 °C": {"r²SCAN": -3.7, "r²SCAN+rVV10": -3.4, "PBEsol": -1.7, "HSE06": -4.2, "DD-PBE0": -5.4, "r²SCAN's_slowest_and_fastest_cells": [-4.3, -2.5]}}, "by_cell": {"cell 1": {"search": "4 paths that a learned potential proposed, 208 pulls (10 of them drawing together atoms of the film that had lost a bond) and 11 bands met 138 sites and 27 converged saddles, in 11,813 force calls, of which the last 3,976 gained little or nothing.", "barrier_eV": {"r²SCAN": 2.07, "r²SCAN+rVV10": 2.06, "PBEsol": 1.85, "HSE06": 2.07, "DD-PBE0": 2.24}, "r²SCAN": {"lowest_site": {"film's_bonds_changed": {"broken": {"C–H": 1}}, "neighbours_Å": "H 1.78, C 2.23, O 2.48", "guest's_Bader_charge_e": 0.96, "cell's_moment_μB": 0, "highest_filled_level": {"over_the_film's_valence_edge_eV": 2.1, "share_on_the_guest": 0.46}, "lowest_empty_level": {"over_the_film's_valence_edge_eV": 5.39, "share_on_the_guest": 0.45}, "film's_strain_energy_eV": 5.01, "atoms_within_3.6_Å_of_the_guest_xyz": "H -0.17 0.54 -1.69; C -2.18 -0.47 0.07; O -0.57 2.38 0.41; H -2.67 0.51 -0.03; H -2.39 -1.01 -0.86; O -0.75 1.26 2.74; H 1.88 -0.41 2.54; H 2.87 -1.49 -0.73; H -0.14 -3.46 0.04; Si -2.82 -1.40 1.51; Si -1.03 2.67 1.99; Si -0.39 3.38 -0.90; O -1.63 -1.91 2.50"}, "highest_top": {"distance_from_the_lowest_site_Å": 0.2, "film's_bonds_changed_since_then": "none", "neighbours_Å": "H 1.85, O 2.58", "guest's_Bader_charge_e": 0.43, "cell's_moment_μB": 0, "highest_filled_level": {"over_the_film's_valence_edge_eV": 3.78, "share_on_the_guest": 0.41}, "lowest_empty_level": {"over_the_film's_valence_edge_eV": 5.05, "share_on_the_guest": 0.5}, "film's_strain_energy_eV": 1.8, "atoms_within_3.6_Å_of_the_guest_xyz": "H -1.69 0.02 -0.75; C -2.53 -0.12 0.38; O -0.46 2.46 0.61; H -2.57 0.89 0.77; H 1.74 -0.04 2.69; H 2.97 -1.36 -0.66; H -3.33 -0.21 -0.38; H -0.05 0.50 -3.35; H -0.11 -3.39 0.27; O -0.92 1.49 3.02; H 1.91 -2.62 -1.30; H -1.49 2.10 -2.40; Si -0.34 3.44 -0.72"}, "hops": [{"top_eV": 2.07, "neighbours_at_the_top_Å": "H 1.85, O 2.58", "next_site_eV": 1.26, "neighbours_there_Å": "O 2.55", "guest_moves_Å": 2.1, "film's_largest_move_Å": 2.5, "lesser_sites_passed": 1}, {"top_eV": 1.26, "neighbours_at_the_top_Å": "O 2.51", "next_site_eV": 1.05, "neighbours_there_Å": "O 2.61", "guest_moves_Å": 3.9, "film's_largest_move_Å": 1.0, "lesser_sites_passed": 1}, {"top_eV": 1.43, "neighbours_at_the_top_Å": "H 2.28", "next_site_eV": 1.4, "neighbours_there_Å": "O 2.60", "guest_moves_Å": 2.4, "film's_largest_move_Å": 0.9}, {"top_eV": 1.12, "neighbours_at_the_top_Å": "none (the nearest is H at 2.57)", "next_site_eV": 1.33, "neighbours_there_Å": "O 2.61", "guest_moves_Å": 2.7, "film's_largest_move_Å": 0.9, "lesser_sites_passed": 1}, {"top_eV": 1.84, "neighbours_at_the_top_Å": "none (the nearest is H at 2.53)", "next_site_eV": 1.52, "neighbours_there_Å": "O 2.52", "guest_moves_Å": 3.3, "film's_largest_move_Å": 1.6, "lesser_sites_passed": 2}, {"top_eV": 1.48, "neighbours_at_the_top_Å": "O 2.63", "next_site_eV": 1.65, "neighbours_there_Å": "O 2.49", "guest_moves_Å": 3.3, "film's_largest_move_Å": 1.9, "lesser_sites_passed": 1}], "film's_bonds_changed_at_the_end": {"made": {"C–H": 1}}, "lasting_change_in_the_film_eV": 0.0}}, "cell 2": {"search": "9 paths that a learned potential proposed, 215 pulls (12 of them drawing together atoms of the film that had lost a bond) and 8 bands met 171 sites and 33 converged saddles, in 13,530 force calls, of which the last 3,800 gained little or nothing.", "barrier_eV": {"r²SCAN": 2.32, "r²SCAN+rVV10": 2.28, "PBEsol": 2.07, "HSE06": 2.37, "DD-PBE0": 2.54}, "r²SCAN": {"lowest_site": {"film's_bonds_changed": {"broken": {"C–H": 1}}, "neighbours_Å": "H 1.79, C 2.25, O 2.56", "guest's_Bader_charge_e": 0.97, "cell's_moment_μB": 0, "highest_filled_level": {"over_the_film's_valence_edge_eV": 2.06, "share_on_the_guest": 0.45}, "lowest_empty_level": {"over_the_film's_valence_edge_eV": 5.41, "share_on_the_guest": 0.45}, "film's_strain_energy_eV": 5.07, "atoms_within_3.6_Å_of_the_guest_xyz": "H 0.20 -0.34 1.75; C 1.12 -1.87 -0.54; O -2.27 -1.17 0.22; H 2.15 -1.63 -0.25; H 1.09 -1.96 -1.62; H -1.79 1.96 -1.65; H 0.56 0.96 -3.06; O 2.78 1.59 -1.00; O -1.62 -2.24 -2.02; Si 0.57 -3.41 0.28; Si -2.18 -2.64 -0.56; O -3.00 0.93 1.56; H -0.44 1.53 3.12; H 2.32 1.55 2.13; H -0.59 2.87 1.99; H 1.59 -0.47 -3.15"}, "highest_top": {"distance_from_the_lowest_site_Å": 4.0, "film's_bonds_changed_since_then": {"made": {"C–H": 1}}, "neighbours_Å": "H 1.85, O 2.60", "guest's_Bader_charge_e": 0.44, "cell's_moment_μB": 0, "highest_filled_level": {"over_the_film's_valence_edge_eV": 4.04, "share_on_the_guest": 0.4}, "lowest_empty_level": {"over_the_film's_valence_edge_eV": 5.65, "share_on_the_guest": 0.42}, "film's_strain_energy_eV": 2.09, "atoms_within_3.6_Å_of_the_guest_xyz": "H -1.53 0.76 -0.71; C -1.89 -0.15 -1.77; O -2.04 -1.52 0.56; O 1.31 2.22 -1.00; H -1.26 -0.28 -2.65; H -0.48 -0.32 3.15; H 0.37 -2.29 -2.21; Si -2.61 -1.63 -0.98; H -0.90 3.09 0.96; H -2.65 0.60 -2.01; H -1.90 0.67 2.82; O 3.39 0.74 -0.51; C -1.57 -0.31 3.16; Si 2.71 1.67 -1.65; Si -2.30 -1.69 2.17"}, "hops": [{"top_eV": 2.11, "neighbours_at_the_top_Å": "H 1.84, O 2.61", "next_site_eV": 1.15, "neighbours_there_Å": "O 2.62, O 2.63", "guest_moves_Å": 1.0, "film's_largest_move_Å": 2.2, "lesser_sites_passed": 1}, {"top_eV": 2.06, "neighbours_at_the_top_Å": "H 1.84, O 2.55", "next_site_eV": 0.05, "neighbours_there_Å": "H 1.78, C 2.24, O 2.47", "guest_moves_Å": 1.7, "film's_largest_move_Å": 1.9, "lesser_sites_passed": 2}, {"top_eV": 2.06, "neighbours_at_the_top_Å": "H 1.84, O 2.55", "next_site_eV": 1.16, "neighbours_there_Å": "O 2.60", "guest_moves_Å": 1.6, "film's_largest_move_Å": 1.6}, {"top_eV": 1.96, "neighbours_at_the_top_Å": "H 1.83, O 2.58", "next_site_eV": 0.1, "neighbours_there_Å": "H 1.75, C 2.24", "guest_moves_Å": 1.2, "film's_largest_move_Å": 2.6, "lesser_sites_passed": 1}, {"top_eV": 2.32, "neighbours_at_the_top_Å": "H 1.85, O 2.60", "next_site_eV": 1.26, "neighbours_there_Å": "O 2.57", "guest_moves_Å": 5.0, "film's_largest_move_Å": 3.0, "lesser_sites_passed": 2}, {"top_eV": 1.84, "neighbours_at_the_top_Å": "H 2.23", "next_site_eV": 1.7, "neighbours_there_Å": "O 2.49", "guest_moves_Å": 7.7, "film's_largest_move_Å": 3.3, "lesser_sites_passed": 5}], "film's_bonds_changed_at_the_end": {"made": {"C–H": 1}}, "lasting_change_in_the_film_eV": 0.0}}, "cell 3": {"search": "8 paths that a learned potential proposed, 145 pulls (10 of them drawing together atoms of the film that had lost a bond) and 4 bands met 150 sites and 36 converged saddles, in 10,519 force calls, of which the last 3,919 gained little or nothing.", "barrier_eV": {"r²SCAN": 2.3, "r²SCAN+rVV10": 2.22, "PBEsol": 1.98, "HSE06": 2.48, "DD-PBE0": 2.59}, "r²SCAN": {"lowest_site": {"film's_bonds_changed": {"broken": {"C–H": 1}}, "neighbours_Å": "H 1.79, C 2.24, O 2.55", "guest's_Bader_charge_e": 0.93, "cell's_moment_μB": 0, "highest_filled_level": {"over_the_film's_valence_edge_eV": 1.92, "share_on_the_guest": 0.48}, "lowest_empty_level": {"over_the_film's_valence_edge_eV": 5.14, "share_on_the_guest": 0.48}, "film's_strain_energy_eV": 4.88, "atoms_within_3.6_Å_of_the_guest_xyz": "H -0.43 1.58 0.74; C -1.63 -1.03 1.14; O -1.38 0.85 -1.97; H -1.13 -1.13 2.11; H -2.48 -0.36 1.26; H 0.73 -2.65 -2.00; H 1.00 2.89 -1.61; Si -2.12 -2.68 0.52; H 0.94 1.36 3.04; H 2.25 -2.67 0.28; H -2.65 2.28 0.47; Si -0.40 1.58 -3.13"}, "highest_top": {"distance_from_the_lowest_site_Å": 5.0, "film's_bonds_changed_since_then": "none", "neighbours_Å": "H 1.83, O 2.51", "guest's_Bader_charge_e": 0.48, "cell's_moment_μB": 0, "highest_filled_level": {"over_the_film's_valence_edge_eV": 3.81, "share_on_the_guest": 0.38}, "lowest_empty_level": {"over_the_film's_valence_edge_eV": 5.55, "share_on_the_guest": 0.46}, "film's_strain_energy_eV": 2.15, "atoms_within_3.6_Å_of_the_guest_xyz": "H 1.62 0.59 0.61; O 1.13 0.48 -2.20; C 2.53 -0.52 0.28; O -1.69 -0.32 2.49; H -1.52 2.48 1.12; O 0.28 -2.01 2.45; H 3.18 0.14 -0.30; H 2.91 -0.59 1.30; Si 2.39 -2.17 -0.48; H -1.15 -1.74 -2.58; Si 1.18 -0.99 -3.02; H -3.03 -1.59 -0.51; H 0.66 3.29 -0.90; O 1.92 -2.07 -2.05; O 1.44 -3.19 0.38"}, "hops": [{"top_eV": 0.53, "neighbours_at_the_top_Å": "H 1.79, C 2.21", "next_site_eV": 0.1, "neighbours_there_Å": "H 1.76, C 2.24, O 2.57", "guest_moves_Å": 0.3, "film's_largest_move_Å": 3.2}, {"top_eV": 1.3, "top_is": "the highest point of a pull or a band, as no saddle converged", "neighbours_at_the_top_Å": "H 1.80, C 2.25", "next_site_eV": 0.25, "neighbours_there_Å": "H 1.79, C 2.21, O 2.57", "guest_moves_Å": 0.5, "film's_largest_move_Å": 2.9}, {"top_eV": 0.71, "top_is": "the highest point of a pull or a band, as no saddle converged", "neighbours_at_the_top_Å": "H 1.75, C 2.25, O 2.45", "next_site_eV": 0.51, "neighbours_there_Å": "H 1.77, C 2.26, O 2.53", "guest_moves_Å": 4.7, "film's_largest_move_Å": 6.2, "lesser_sites_passed": 2}, {"top_eV": 2.3, "neighbours_at_the_top_Å": "H 1.83, O 2.51", "next_site_eV": 1.21, "neighbours_there_Å": "none (the nearest is H at 2.50)", "guest_moves_Å": 0.5, "film's_largest_move_Å": 2.3}, {"top_eV": 1.9, "top_is": "the highest point of a pull or a band, as no saddle converged", "neighbours_at_the_top_Å": "none (the nearest is H at 2.35)", "next_site_eV": 0.65, "neighbours_there_Å": "O 2.48", "guest_moves_Å": 6.3, "film's_largest_move_Å": 2.7, "lesser_sites_passed": 4}], "film's_bonds_changed_at_the_end": {"made": {"C–H": 1}}, "lasting_change_in_the_film_eV": 0.0}}}, "doubts": ["Some of these results are doubtful; see the notes after them."], "notes_on_the_results": {"doubts": ["In the single step over the highest top in cell 3, one of the film's atoms moves 2.3 Å, and the guest only 0.5 Å. That may be what frees the guest, or a lower chain may avoid it."]}, "run_times": ["further relaxations at one charge, in r²SCAN at the searches' cutoff, in our DFT code, 3 runs (144 atoms): 2,673 to 2,862 s each on 8 vCPUs (Intel Xeon).", "a stretch of the search for hops, in r²SCAN at the searches' cutoff, in our DFT code, 8 runs (144 atoms): 1,563 to 7,378 s each on 16 vCPUs (AMD EPYC, Intel Xeon).", "searches for saddles and their ends with a learned potential, and not DFT, 6 runs (144 atoms): 949 to 1,182 s each on one shared H100.", "saddles from proposed paths, in r²SCAN at the searches' cutoff, in our DFT code, 3 runs (144 atoms): 3,614 to 11,841 s each on 8 vCPUs (AMD EPYC, Intel Xeon).", "single points in r²SCAN, with the search for lower states, in our DFT code, 9 runs (143 to 144 atoms): 245 to 3,462 s each on 8 vCPUs (AMD EPYC, AMD EPYC 9755, Intel Xeon).", "single points in r²SCAN, then r²SCAN+rVV10, then PBEsol, with the search for lower states, in our DFT code, 6 runs (144 atoms): 141 to 469 s each on 8 vCPUs (AMD EPYC, AMD EPYC 9755, Intel Xeon).", "single points in HSE06, then DD-PBE0, with the search for lower states, in our DFT code, 6 runs (144 atoms): 30 to 41 s each on one H100.", "relaxations of the film with the guest taken out, in r²SCAN at the searches' cutoff, in our DFT code, 3 runs (143 atoms): 304 to 443 s each on 4 vCPUs (AMD EPYC 9755)."]}